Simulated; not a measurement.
{"formula": "Mg2RhBi", "space_group": "P4/mmm", "property": "band gap", "method": {"name": "HSE06, without phonons or spin–orbit coupling, but for the values that name the coupling", "program": "dft", "known_error": "In our tests HSE06 closed several narrow gaps, of up to 0.3 eV, and an optical one of 0.75 eV. A zero can also be false where the real crystal has a lower symmetry."}, "structure": {"cell": {"a": 3.228, "c": 7.847}, "sites": [["Mg", "2g", 0, 0, 0.1824], ["Rh", "1c", 0.5, 0.5, 0], ["Bi", "1d", 0.5, 0.5, 0.5]], "relaxed_in": "r²SCAN", "starting_structure": "a calculated one from the Alexandria database"}, "values": {"band_gap_eV": 0.0, "band_gap_with_spin_orbit_eV": 0.0}, "ground_state": {"method": "r²SCAN", "program": "dft", "energy_above_hull_meV_per_atom": 94, "band_gap_eV": 0.0, "band_gap_with_spin_orbit_eV": 0.0, "magnetic_order": "none"}, "notes_on_the_results": {"notes": ["When HSE06 is made self-consistent with spin–orbit coupling, there is still no gap."]}, "run_times": {"this_property": ["HSE06 single point with band energies (4 atoms, 216 k-points, bands at 7 k-points): 92 s on 16 vCPUs (AMD EPYC).", "r²SCAN+SOC single point with band energies (4 atoms, 300 k-points, with a search for the band edges over many further k-points): 8 s on 16 vCPUs (AMD EPYC).", "HSE06+SOC single point with band energies (4 atoms, 216 k-points, bands at 4 k-points): 2.6 min on 16 vCPUs (AMD EPYC).", "Together these used 69 vCPU-minutes."]}}